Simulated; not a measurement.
{"formula": "AgHg2InS4", "space_group": "Cm", "property": "relaxed structure and formation energy", "method": {"name": "r²SCAN+rVV10", "program": "dft", "known_error": "On compounds with a large volume per atom in our tests, it missed measured formation enthalpies by 0.06 eV per atom and volumes by 1.7% on average. Its competing phases and elements may have used any of our builds. Put on one zero, their energies agreed within 0.13 meV per atom in nine of ten, but about one magnetic run in fifty ended in another state."}, "notes": ["A learned potential took the relaxation's first steps, and DFT finished it. No distortion of lower symmetry was looked for, except any that an order of spins or orbitals brings, so the crystal may be unstable against one.", "The values with spin–orbit coupling rest on a further run, with no atom moved. All the others leave it out.", "The hull is built from a list of measured and predicted phases of these elements, in the same method. Most of those were relaxed by a learned potential and then loosely by DFT, which in a few left the potential's cell as it was.", "In our tests the cohesive energies of 22 transition metals missed by 0.4 eV per atom on average, and a compound carries its elements' errors in proportion.", "A label such as Hg1 counts that element's sites, in the structure's order.", "Our list of phases has no other structure of this formula, so none was compared.", "r²SCAN+rVV10 puts Cu's and Ag's filled d levels too high, so such a compound's gap is typically 0.6 to 1.1 eV too narrow, and can close."], "caution": "Some of these results are doubtful; see the notes after them.", "values": {"formation_energy_eV_per_atom": -0.356, "energy_above_hull_meV_per_atom": 42, "cohesive_energy_eV_per_atom": 2.81, "band_gap_eV": 0.0, "states_at_fermi_level_per_eV_per_atom": 0.003, "unenhanced_sommerfeld_coefficient_mJ_per_K2_per_mol_of_atoms": 0.008, "density_g_per_cm3": 6.27, "volume_Å3_per_atom": 24.91, "magnetic_order": "none", "formation_energy_with_spin_orbit_eV_per_atom": -0.361, "band_gap_with_spin_orbit_eV": 0.0, "states_at_fermi_level_with_spin_orbit_per_eV_per_atom": 0.004, "dimensions_of_bonding": 3, "is_polar": true, "nearest_neighbours_Å": {"In–S": 2.43, "Hg–S": 2.49, "Ag–S": 2.5}, "neighbours": {"Ag": "4 S (2 at 2.50, 1 at 2.52 and 1 at 2.57 Å) [AgS₄ tetrahedron, angles 103 to 111°]", "Hg1 and Hg2": "4 S at 2.49 to 2.65 Å [HgS₄ tetrahedron, angles 102 to 116°]", "In": "4 S (1 at 2.43, 1 at 2.49 and 2 at 2.54 Å) [InS₄ tetrahedron, angles 106 to 114°]", "S1": "2 In at 2.54 Å, 1 Ag at 2.57 Å and 1 Hg at 2.58 Å", "S2": "1 In at 2.49 Å and 3 Hg (2 at 2.61 and 1 at 2.65 Å)", "S3": "1 In at 2.43 Å, 2 Ag at 2.50 Å and 1 Hg at 2.53 Å", "S4": "3 Hg (1 at 2.49 and 2 at 2.50 Å) and 1 Ag at 2.52 Å"}, "shortest_distances_of_other_pairs_Å": {"Hg–Hg": 3.9, "Ag–In": 3.95, "Hg–In": 3.98}, "lowest_mixture_of_other_formulas": [{"formula": "HgS", "space_group": "P3_221", "share_of_atoms": 0.5, "formation_energy_eV_per_atom": -0.242, "structure_is_from": "the Materials Project"}, {"formula": "AgInS2", "space_group": "I-42d", "share_of_atoms": 0.5, "formation_energy_eV_per_atom": -0.554, "structure_is_from": "the Materials Project"}], "energy_above_that_mixture_meV_per_atom": 42}, "structure": {"cell": {"a": 15.122, "b": 4.122, "c": 7.157, "beta": 116.71}, "sites": [["Ag", "2a", 0, 0, 0], ["Hg", "2a", 0.2372, 0, 0.8821], ["Hg", "2a", 0.75, 0, 0.4318], ["In", "2a", 0.4938, 0, 0.464], ["S", "2a", 0.0462, 0, 0.6952], ["S", "2a", 0.3098, 0, 0.2952], ["S", "2a", 0.5638, 0, 0.2175], ["S", "2a", 0.8135, 0, 0.818]], "relaxed_in": "r²SCAN+rVV10", "before_relaxation": {"source": "a calculated one, made by putting other elements into a structure from the Materials Project or the Crystallography Open Database and relaxing it with the learned potential PET-OMat", "space_group": "Cm", "cell": {"a": 15.432, "b": 4.192, "c": 7.299, "beta": 117.43}, "sites": [["Ag", "2a", 0, 0, 0], ["Hg", "2a", 0.2437, 0, 0.8875], ["Hg", "2a", 0.7483, 0, 0.4244], ["In", "2a", 0.4967, 0, 0.4702], ["S", "2a", 0.0503, 0, 0.7016], ["S", "2a", 0.3126, 0, 0.2991], ["S", "2a", 0.5617, 0, 0.217], ["S", "2a", 0.8148, 0, 0.8127]]}}, "notes_on_the_results": {"notes": ["The states at the Fermi level are averaged over about 0.1 eV. The mesh of k-points doesn't resolve so few, so they and the Sommerfeld coefficient are only rough.", "Through its 4 S, Ag shares corners with 2 Ag (Ag–S–Ag 111°), 6 Hg and 4 In. Through its 4 S, each Hg shares corners with 3 Ag, 6 Hg (Hg–S–Hg 103 to 112°) and 3 In. Through its 4 S, In shares corners with 4 Ag, 6 Hg and 2 In (In–S–In 109°).", "The formation energy is relative to fcc Ag, solid Hg, fcc In and orthorhombic S₈.", "No lower state came from starting with parallel spins.", "Any gap is under 0.05 eV, as the valence and conduction bands touch or nearly do.", "With spin–orbit coupling any gap is at most 0.05 eV."]}, "run_times": {"relaxation_and_ground_state": ["r²SCAN+rVV10 single point, 2 runs (8 atoms): 18 s (48 k-points, spin-polarised) and 19 s (200 k-points, light settings) on 4 vCPUs (AMD EPYC).", "r²SCAN+rVV10 single point, 3 runs (8 atoms): from 10 s (200 k-points, spin-polarised, light settings) to 13 s (480 k-points) on 16 vCPUs (AMD EPYC), summing to 36 s.", "r²SCAN+rVV10 relaxation (8 atoms, 200 k-points, 7 steps): 17 s on 16 vCPUs (AMD EPYC).", "r²SCAN+rVV10 single point with band energies, 2 runs (8 atoms, 240 k-points): 9 s (bands at 5 k-points) and 17 s (bands at 296 k-points) on 16 vCPUs (AMD EPYC).", "r²SCAN+rVV10 single point with density of states (8 atoms, 108 k-points, 864-point k-mesh for the density of states): 17 s on 16 vCPUs (AMD EPYC).", "r²SCAN+rVV10+SOC single point with density of states (8 atoms, 108 k-points, 864-point k-mesh for the density of states): 82 s on 16 vCPUs (AMD EPYC).", "r²SCAN+rVV10+SOC single point with band energies (8 atoms, 108 k-points, bands at 10 k-points): 14 s on 16 vCPUs (AMD EPYC).", "Together these used 54 vCPU-minutes."]}}